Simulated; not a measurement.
{"formula": "Sc2IrPtIn4", "space_group": "Amm2", "property": "relaxed structure and formation energy", "method": {"name": "r²SCAN", "program": "dft", "known_error": "On alloys and other crystals with few anions or none in our tests, it missed measured formation enthalpies by 0.05 eV per atom and volumes by 1.5% on average. Its competing phases and elements may have used any of our builds. Put on one zero, their energies agreed within 0.13 meV per atom in nine of ten, but about one magnetic run in fifty ended in another state."}, "notes": ["The values with spin–orbit coupling rest on a further run, with no atom moved. All the others leave it out.", "The hull is built from a list of measured and predicted phases of these elements, in the same method. Most of those were relaxed by a learned potential and then loosely by DFT, which in a few left the potential's cell as it was.", "In our tests the cohesive energies of 22 transition metals missed by 0.4 eV per atom on average, and a compound carries its elements' errors in proportion.", "The states at the Fermi level are averaged over about 0.1 eV.", "A label such as Sc1 counts that element's sites, in the structure's order.", "The formation energy is relative to hcp Sc (ferromagnetic in r²SCAN, unlike the real metal; the moments lower that metal by about 40 meV per Sc atom), fcc Ir, fcc Pt and tetragonal In.", "Our list of phases has no other structure of this formula, so none was compared."], "caution": "Some of these results are doubtful; see the notes after them.", "structure": {"cell": {"a": 8.518, "b": 3.775, "c": 10.22}, "sites": [["Sc", "2a", 0, 0, 0], ["Sc", "2b", 0.5, 0, 0.1347], ["Ir", "2a", 0, 0, 0.3117], ["Pt", "2b", 0.5, 0, 0.8334], ["In", "4c", 0.2026, 0, 0.7098], ["In", "4c", 0.2939, 0, 0.4348]], "relaxed_in": "r²SCAN", "before_relaxation": {"source": "a calculated one from the Open Quantum Materials Database", "space_group": "Amm2", "cell": {"a": 7.432, "b": 4.386, "c": 10.116}, "sites": [["Sc", "2a", 0, 0, 0], ["Sc", "2b", 0.5, 0, 0.1449], ["Ir", "2a", 0, 0, 0.2763], ["Pt", "2b", 0.5, 0, 0.8638], ["In", "4c", 0.2025, 0, 0.7072], ["In", "4c", 0.2948, 0, 0.4332]]}}, "values": {"formation_energy_eV_per_atom": -0.669, "energy_above_hull_meV_per_atom": 38, "cohesive_energy_eV_per_atom": 4.48, "band_gap_eV": 0.0, "states_at_fermi_level_per_eV_per_atom": 0.43, "unenhanced_sommerfeld_coefficient_mJ_per_K2_per_mol_of_atoms": 1.01, "density_g_per_cm3": 9.46, "volume_Å3_per_atom": 20.54, "magnetic_order": "none", "formation_energy_with_spin_orbit_eV_per_atom": -0.662, "band_gap_with_spin_orbit_eV": 0.0, "states_at_fermi_level_with_spin_orbit_per_eV_per_atom": 0.43, "dimensions_of_bonding": 3, "is_polar": true, "nearest_neighbours_Å": {"Sc–Ir": 2.7, "Ir–In": 2.76, "Sc–Pt": 2.77, "Pt–In": 2.78}, "neighbours": {"Sc1": "3 Ir (2 at 2.70 and 1 at 3.19 Å, the nearest two 89° apart) and 10 In (4 at 3.21, 4 at 3.34 and 2 at 3.43 Å)", "Sc2": "3 Pt (2 at 2.77 and 1 at 3.08 Å) and 8 In (4 at 3.25 and 4 at 3.29 Å)", "Ir": "3 Sc (2 at 2.70 and 1 at 3.19 Å) and 6 In (4 at 2.76 and 2 at 2.80 Å)", "Pt": "3 Sc (2 at 2.77 and 1 at 3.08 Å) and 6 In (4 at 2.78 and 2 at 2.83 Å)", "In1": "2 Ir at 2.76 Å, 1 Pt at 2.83 Å, 3 In (1 at 2.92 and 2 at 3.07 Å) and 5 Sc (2 at 3.25, 2 at 3.34 and 1 at 3.43 Å)", "In2": "2 Pt at 2.78 Å, 1 Ir at 2.80 Å, 3 In (1 at 2.92 and 2 at 3.07 Å) and 4 Sc (2 at 3.21 and 2 at 3.29 Å)"}, "shortest_distances_of_other_pairs_Å": {"Sc–Sc": 3.78, "Ir–Ir": 3.78, "Pt–Pt": 3.78}, "lowest_mixture_of_other_formulas": [{"formula": "Sc3Ir2In4", "space_group": "P-6", "share_of_atoms": 0.529, "formation_energy_eV_per_atom": -0.7, "structure_is_from": "our own calculations"}, {"formula": "PtIn2", "space_group": "Fm-3m", "share_of_atoms": 0.243, "formation_energy_eV_per_atom": -0.608, "structure_is_from": "the Materials Project"}, {"formula": "Sc3Pt2In3", "space_group": "P-62m", "share_of_atoms": 0.176, "formation_energy_eV_per_atom": -0.958, "structure_is_from": "OQMD"}, {"formula": "ScIrIn5", "space_group": "P4/mmm", "share_of_atoms": 0.051, "formation_energy_eV_per_atom": -0.392, "structure_is_from": "Alexandria"}], "energy_above_that_mixture_meV_per_atom": 38}, "notes_on_the_results": {"notes": ["DFT reaches this structure both by itself and after a learned potential has taken the relaxation's first steps. No distortion of lower symmetry was looked for, except any that an order of spins or orbitals brings, so the crystal may be unstable against one.", "The crystal's relaxation moved far from the starting structure.", "No lower state came from starting with parallel or opposed spins."]}, "run_times": {"relaxation_and_ground_state": ["The learned potential PET-MAD, first guess at the structure, which DFT may not use (8 atoms): 13 s on 4 vCPUs (AMD EPYC).", "r²SCAN single point, 15 runs (8 atoms): from 14 s (240 k-points, light settings) to 61 s (600 k-points) on 4 vCPUs (Intel Xeon), summing to 7.4 min.", "r²SCAN single point, 8 runs (16 atoms, spin-polarised, light settings): from 12 s (120 k-points) to 41 s (150 k-points) on 16 vCPUs, summing to 3.4 min.", "r²SCAN relaxation, 3 runs (8 atoms): from 11 s (240 k-points, 7 steps) to 1.7 min (540 k-points, 11 steps) on 16 vCPUs, summing to 2.4 min.", "r²SCAN relaxation (8 atoms, 96 k-points, 6 steps): 40 s on 4 vCPUs (Intel Xeon).", "r²SCAN single point with band energies (8 atoms, 288 k-points, bands at 238 k-points): 23 s on 16 vCPUs (Intel Xeon).", "r²SCAN single point with density of states (8 atoms, 108 k-points, 864-point k-mesh for the density of states): 54 s on 4 vCPUs (Intel Xeon).", "r²SCAN+SOC single point with density of states (8 atoms, 108 k-points, 864-point k-mesh for the density of states): 76 s on 16 vCPUs (Intel Xeon).", "Together these used 2.6 vCPU-hours."]}}